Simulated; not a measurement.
{"material": "amorphous Si₇₃P₁₆B₁₁ oxide", "nominal_atomic_percent": {"B": 3.64, "O": 66.94, "P": 5.29, "Si": 24.13}, "how_its_cells_were_made": "The learned potential PET-MAD-S 1.6 cooled 6 melts of about 100 atoms (starting temperature 4500 K) at 120 K/ps, with its pressure corrected to DFT's, to 45% of their starting temperature, and then to 300 K in a few ps. VASP, in r²SCAN+rVV10 without spin, then relaxed each glass's atoms and volume at 0 K. Springs kept the hot anions from pairing. So fast a quench leaves more disorder than a real glass has, and the composition may really crystallise or unmix.", "cells": 6, "density": {"method": "The volume that VASP's r²SCAN+rVV10 gave after the learned potential's quench.", "known_error": "It was 4% from the measured density (root mean square) in 45 oxide glasses and dense films.", "g_per_cm3": 2.25}, "thermal_conductivity": {"method": "Calculated by the harmonic theory of Allen and Feldman, in r²SCAN+rVV10 without spin, by our plane-wave PAW DFT code. That relaxed each cell's atoms again at its volume, to 0.003 eV/Å, and found its force constants by perturbation theory, at 500 eV and Γ. They were interpolated to 4×4×4 wavevectors, with the long-ranged forces of the Born charges. A mode's diffusivity sums its couplings to the others by the heat flux, and we gave that sum's delta function a Gaussian's standard deviation of 1.5 to 1.6 meV, which is four spacings of the lower half of the modes. The modes have Bose–Einstein statistics, and the structure is frozen at every temperature. Anharmonicity, the long free paths of sound waves, any electrons' heat and a film's interfaces are left out.", "known_error": "It usually reads low, and it failed its check on films. For about 55 bulk oxide glasses at room temperature, it gave a median 0.8 of the measured value, and 0.65 to 1.1 for eight in ten. About a quarter of those were measured as diffusivities, which we multiplied by our own heat capacities. For 19 oxide and nitride films the median was 0.8 too, but that range was 0.5 to 1.6, and it predicted the changes between one laboratory's films no better than assuming none. In–Zn and In–Ga–Zn oxides read 0.45 to 0.75, and no oxide of Hf or Zr could be checked. Other temperatures are nearly unchecked, and the cold values can be much lower still, as Si₃N₄'s was at 100 K.", "numerical_tests": "In tests on three to fourteen oxide cells each, other k-points, a higher cutoff or HSE06 moved the value at 300 K by under 2%. Twice the atoms moved Al₂O₃'s by 2%, and SiO₂'s by −1 ± 8%. VASP's force constants, with our own sum, agreed within 3% in two cells.", "cautions": ["Some of these results are doubtful; see the notes after them."], "at_300_k_w_per_m_k": 0.822, "its_standard_error_over_the_cells": 0.02, "by_cell_at_300_k_w_per_m_k": {"1": 0.887, "2": 0.788, "3": 0.886, "4": 0.817, "5": 0.737, "6": 0.816}, "thermal_diffusivity_at_300_k_mm2_per_s": 0.492, "by_temperature_w_per_m_k": {"100 K": 0.412, "150 K": 0.567, "200 K": 0.678, "250 K": 0.759, "300 K": 0.822, "400 K": 0.909, "500 K": 0.965, "600 K": 1.0}, "notes_on_the_results": {"cautions": ["In cell 3, some interpolated modes away from Γ are imaginary, and are left out."]}}, "minimum_thermal_conductivity": {"method": "Cahill and Pohl's formula, for comparison, with the speeds of sound from Voigt's averages of VASP's r²SCAN+rVV10 elastic constants. For those a learned potential proposed how the ions follow a strain.", "known_error": "For about 75 oxides and nitrides, the value at 300 K was a median 1.0 times the measured one, and 0.7 to 1.6 for eight in ten. Such cells' Young's moduli average about a fifth under the measured ones, so the speeds are probably a tenth low.", "longitudinal_and_transverse_speeds_km_per_s": [5.35, 3.21], "at_300_k_w_per_m_k": 0.98, "at_high_temperature_w_per_m_k": 1.1}, "thermodynamics": {"method": "Our harmonic sums over the same r²SCAN+rVV10 modes of our DFT code, at constant volume.", "known_error": "They weren't checked against measurements. They leave out anharmonicity, expansion, the glass transition and the configurational entropy.", "heat_capacity_j_per_g_k": {"100 K": 0.271, "150 K": 0.418, "200 K": 0.544, "250 K": 0.651, "300 K": 0.742, "400 K": 0.884, "500 K": 0.983, "600 K": 1.05}, "vibrational_entropy_at_300_k_j_per_k_and_mole_of_atoms": 14.2, "zero_point_energy_mev_per_atom": 108.0}, "vibrations": {"method": "Our sums over the same harmonic r²SCAN+rVV10 modes and Allen–Feldman diffusivities of our DFT code, with the cells pooled. A participation ratio is 1 where all atoms share a mode's energy equally.", "known_error": "They weren't checked against measurements. In four cells of various glasses, VASP's wavenumbers agreed within about 5 cm⁻¹ (root mean square). So small a cell describes the lowest band poorly, and overstates a localised mode's participation ratio.", "columns": ["per cent of the modes", "their mean diffusivity in mm²/s", "per cent of the conductivity at 300 K", "their mean participation ratio at Γ", "per cent of the infrared intensity at Γ, by the Born charges of every cell"], "by_wavenumber_per_cm": {"0 to 100": [7.0, 0.807, 19.7, 0.45, 0.1], "100 to 200": [11.0, 0.722, 26.6, 0.48, 0.2], "200 to 300": [10.6, 0.569, 18.8, 0.46, 0.5], "300 to 400": [12.4, 0.426, 14.7, 0.46, 3.0], "400 to 500": [11.5, 0.307, 8.6, 0.45, 9.9], "500 to 600": [5.7, 0.269, 3.2, 0.37, 3.1], "600 to 700": [5.6, 0.331, 3.1, 0.29, 3.3], "700 to 800": [6.2, 0.308, 2.5, 0.31, 3.4], "800 to 900": [6.0, 0.15, 1.0, 0.21, 5.4], "900 to 1000": [3.9, 0.063, 0.2, 0.1, 10.3], "1000 to 1100": [6.6, 0.169, 0.6, 0.17, 31.4], "1100 to 1200": [6.8, 0.261, 0.8, 0.21, 15.3], "1200 to 1300": [3.2, 0.173, 0.2, 0.11, 4.3], "1300 to 1400": [2.4, 0.11, 0.1, 0.06, 5.8], "1400 to 1500": [0.9, 0.143, 0.0, 0.03, 3.4], "1500 to 1600": [0.2, 0.038, 0.0, 0.02, 0.6]}}, "dielectric_response": {"method": "Perturbation theory in r²SCAN+rVV10 by our DFT code, on a shifted 2×2×2 mesh, with the ions' part from the harmonic modes at Γ. One soft mode can dominate that part in a cell, so these are medians over every cell.", "known_error": "These weren't themselves checked against measurements. In 356 oxide cells both constants were a median 2% above those of a method in VASP, whose static constant erred by about 25% against measured oxides. That one was 1.6 to 1.8 times too high for five of nine films with much La or Zr, and only 0.4 to 0.6 of the four highest measured constants, those of Nb₂O₅, SrTa₂O₆, LaLuO₃ and a bismuth borate.", "electronic_dielectric_constant": 2.16, "static_dielectric_constant": 3.93, "mean_born_charges_e": {"B": 2.3, "O": -1.56, "P": 3.35, "Si": 3.25}}, "run_times": ["r²SCAN+rVV10 relaxation, perturbation theory with a field and Allen–Feldman sums in our DFT code, 6 runs (97 to 103 atoms): 379 to 1,524 s each on 16 vCPUs (AMD EPYC)."]}